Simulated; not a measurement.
{"formula": "La3RuAl", "space_group": "P-1", "property": "plasma frequency and Fermi velocity", "method": {"name": "r²SCAN", "program": "The DFT code and BoltzTraP2 26.3.1", "known_error": "In our tests on 28 metals, its plasma frequencies missed the measured ones by 13% in the median and were mostly too high, most of all in the magnets Fe and FeSn, at 1.7 and 2.6 times the measured."}, "notes": ["BoltzTraP2 interpolated the bands from 8382 irreducible k-points. The sums over the Fermi surface are at 300 K, without spin–orbit coupling. The plasma frequency is Drude's, unscreened. All electrons are taken to have one mean free path λ, which isn't calculated. Correlations that make electrons heavier are left out.", "The remaining notes are on the crystal's structure and ground state.", "The crystal's structure is within 0.1 Å of space group C2/m."], "structure": {"cell": {"a": 5.498, "b": 6.457, "c": 9.6, "alpha": 108.91, "beta": 90.11, "gamma": 115.07}, "sites": [["La", "2i", 0.1181, 0.2369, 0.2529], ["La", "2i", 0.1468, 0.2928, 0.6374], ["La", "2i", 0.3723, 0.7458, 0.0737], ["Ru", "2i", 0.0999, 0.197, 0.9339], ["Al", "2i", 0.413, 0.8264, 0.5595]], "relaxed_in": "r²SCAN", "starting_structure": "a calculated one from the Alexandria database"}, "values": {"plasma_frequency_eV": 2.06, "rms_fermi_velocity_1e5_m_per_s": 2.9, "resistivity_times_mean_free_path_1e-16_ohm_m2": 37.0, "lowest_plasma_frequency_eV": 1.74, "highest_plasma_frequency_eV": 2.38, "resistivity_times_mean_free_path_along_best_axis_1e-16_ohm_m2": 28.6, "resistivity_times_mean_free_path_along_worst_axis_1e-16_ohm_m2": 48.9}, "ground_state": {"method": "r²SCAN", "program": "dft", "energy_above_hull_meV_per_atom": 89, "magnetic_order": "none"}, "notes_on_the_results": {"notes": ["The plasma frequency is 2.38 eV at 8° from the normal to the ab plane, 2.00 along a and 1.74 at 26° from b, with a root mean square of 2.06. On their own k-mesh, these sums have 0.55 states per eV and atom at the Fermi level.", "The resistivity times λ is 28.6 × 10⁻¹⁶ Ω m² at 8° from the normal to the ab plane, 38.8 along a and 48.9 at 26° from b, with a harmonic mean of 37.0."]}, "run_times": {"this_property": ["r²SCAN single point with band energies, 15 runs (10 atoms, 168 k-points): from 18 s (bands at 320 k-points) to 1.8 min (bands at 1,397 k-points) on 16 vCPUs, summing to 13 min.", "BoltzTraP2, band interpolation and Boltzmann transport, 4 runs (10 atoms): from 3 s (7 bands, 141 irreducible k-points) to 37 s (8 bands, 2,884 irreducible k-points) on 4 vCPUs, summing to 50 s.", "BoltzTraP2, band interpolation and Boltzmann transport (10 atoms, 8 bands, 8,382 irreducible k-points): 2.5 min on 32 vCPUs (AMD EPYC).", "Together these used 4.8 vCPU-hours."]}}